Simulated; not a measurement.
{"formula": "K3Ce3MgSe8", "space_group": "R-3m", "property": "relaxed structure and formation energy", "method": {"name": "r²SCAN+rVV10", "program": "dft", "known_error": "On compounds with a large volume per atom in our tests, it missed measured formation enthalpies by 0.06 eV per atom and volumes by 1.7% on average. Its competing phases and elements may have used any of our builds. Put on one zero, their energies agreed within 0.13 meV per atom in nine of ten, but about one magnetic run in fifty ended in another state."}, "notes": ["A learned potential took the relaxation's first steps, and DFT finished it. No distortion of lower symmetry was looked for, except any that an order of spins or orbitals brings, so the crystal may be unstable against one.", "The hull is built from a list of measured and predicted phases of these elements, in the same method. Most of those were relaxed by a learned potential and then loosely by DFT, which in a few left the potential's cell as it was.", "The states at the Fermi level are averaged over about 0.1 eV.", "A label such as Se1 counts that element's sites, in the structure's order.", "The formation energy is relative to bcc K, fcc Ce, hcp Mg and trigonal Se.", "Our list of phases has no other structure of this formula, so none was compared.", "r²SCAN leaves the 4f electron of trivalent Ce at the Fermi level, which can make an insulator a metal. A partly filled 4f shell has several states in r²SCAN, and a calculation can end in one that is up to 0.1 eV per atom above the lowest.", "r²SCAN+rVV10 can give a metal moments that are too large, or that the real one lacks, and can choose the wrong order.", "The moment on Ce is the spin alone, without the orbital moment, which opposes the spin and is usually larger."], "caution": "Some of these results are doubtful; see the notes after them.", "structure": {"cell": {"a": 8.382, "c": 22.835}, "sites": [["K", "9d", 0.5, 0, 0.5], ["Ce", "9e", 0.5, 0, 0], ["Mg", "3a", 0, 0, 0], ["Se", "6c", 0, 0, 0.2624], ["Se", "18h", 0.164, 0.836, 0.0666]], "relaxed_in": "r²SCAN+rVV10", "before_relaxation": {"source": "a calculated one from the Alexandria database", "space_group": "R-3m", "cell": {"a": 8.458, "c": 23.266}, "sites": [["K", "9d", 0.5, 0, 0.5], ["Ce", "9e", 0.5, 0, 0], ["Mg", "3a", 0, 0, 0], ["Se", "6c", 0, 0, 0.2636], ["Se", "18h", 0.1642, 0.8358, 0.0654]]}}, "values": {"formation_energy_eV_per_atom": -1.759, "energy_above_hull_meV_per_atom": 67, "cohesive_energy_eV_per_atom": 4.38, "band_gap_eV": 0.0, "states_at_fermi_level_per_eV_per_atom": 0.94, "unenhanced_sommerfeld_coefficient_mJ_per_K2_per_mol_of_atoms": 2.2, "density_g_per_cm3": 4.28, "volume_Å3_per_atom": 30.87, "magnetic_order": "ferromagnetic", "kind_of_order_is_decided_in_this_method": false, "net_moment_μB_per_formula_unit": 1.0, "dimensions_of_bonding": 3, "is_polar": false, "nearest_neighbours_Å": {"Mg–Se": 2.82, "Ce–Se": 2.87, "K–Se": 3.26}, "neighbours": {"K": "6 Se (2 at 3.26 and 4 at 3.31 Å) [KSe₆ octahedron, angles 77 to 103°]", "Ce": "6 Se (4 at 2.87 and 2 at 2.91 Å) [CeSe₆ octahedron, angles 84 to 96°]", "Mg": "6 Se at 2.82 Å [MgSe₆ octahedron, angles 86 to 94°]", "Se1": "3 Ce at 2.91 Å and 3 K at 3.26 Å", "Se2": "1 Mg at 2.82 Å, 2 Ce at 2.87 Å and 2 K at 3.31 Å"}, "lowest_mixture_of_other_formulas": [{"formula": "KCeSe2", "space_group": "R-3m", "share_of_atoms": 0.533, "formation_energy_eV_per_atom": -2.028, "structure_is_by_analogy": true}, {"formula": "KCe2Se6", "space_group": "Immm", "share_of_atoms": 0.2, "formation_energy_eV_per_atom": -1.58, "structure_is_by_analogy": true}, {"formula": "MgSe", "space_group": "Fm-3m", "share_of_atoms": 0.133, "formation_energy_eV_per_atom": -1.473, "structure_is_from": "the Materials Project"}, {"formula": "K2CeSe3", "space_group": "C2/m", "share_of_atoms": 0.133, "formation_energy_eV_per_atom": -1.741, "structure_is_from": "Alexandria"}], "energy_above_that_mixture_meV_per_atom": 67}, "notes_on_the_results": {"notes": ["Another state ties with parallel spins, which are shown by convention.", "Through its 6 Se, Ce shares edges with 4 Ce and 2 Mg. Through its 6 Se, Mg shares edges with 6 Ce. That count leaves out K.", "The magnetic order is undecided, since the lowest states are too close to rank with confidence.", "Any gap is under 0.05 eV. Its Fermi level lies less than 0.1 eV above a gap of about 0.7 eV, with 1 electron between them for every 15 atoms, and less than 0.1 eV below a gap of about 0.4 eV, with 2 holes between them for every 15 atoms."]}, "run_times": {"relaxation_and_ground_state": ["The learned potential PET-MAD, first guess at the structure, which DFT may not use (15 atoms): 12 s on 4 vCPUs (AMD EPYC).", "r²SCAN+rVV10 single point, 2 runs (15 atoms): 33 s (108 k-points, light settings) and 45 s (25 k-points, spin-polarised) on 4 vCPUs (Intel Xeon).", "r²SCAN+rVV10 single point, 4 runs (spin-polarised): from 23 s (30 atoms, 49 k-points, light settings) to 2.2 min (30 atoms, 54 k-points, light settings) on 16 vCPUs (Intel Xeon), summing to 5.2 min.", "r²SCAN+rVV10 relaxation (15 atoms, 108 k-points, spin-polarised, 4 steps): 29 s on 16 vCPUs (Intel Xeon).", "r²SCAN+rVV10 single point, 3 runs (15 atoms, spin-polarised): from 2.5 min (108 k-points, light settings) to 4.2 min (6×6×6 k-mesh) on 16 vCPUs (Intel Xeon), summing to 9.4 min.", "r²SCAN+rVV10 single point with band energies, 2 runs (15 atoms, 6×6×6 k-mesh, spin-polarised): 3.4 min (bands at 8 k-points) and 4.7 min (bands at 66 k-points) on 16 vCPUs (Intel Xeon).", "Together these used 6.3 vCPU-hours."]}}